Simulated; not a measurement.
{"formula": "LaCuSe2", "space_group": "P2_1/c", "property": "lattice thermal conductivity", "of": {"temperature_K": 600}, "method": {"name": "the phonons' Boltzmann equation with three-phonon, four-phonon and isotope scattering, and wave-like tunnelling between branches, on forces from r²SCAN", "program": "The DFT code, phono3py 4.13 and FourPhonon 1.3, with our own scripts for the force constants", "known_error": "In our tests near 300 K, some in PBEsol, crystals that were too anharmonic for this method or had imaginary modes came out at 0.3 to 4 times the measured value."}, "notes": ["An element's sites are numbered in the order in which the structure lists them.", "Wavevectors q are in the reciprocal axes of the conventional cell.", "The remaining notes are on the crystal's structure and ground state.", "r²SCAN puts Cu's and Ag's filled d levels too high, so such a compound's gap is typically 0.6 to 1.1 eV too narrow, and can close."], "caution": "Some of these results are doubtful; see the notes after them.", "values": {"conductivity_W_per_m_K": null}, "structure": {"cell": {"a": 6.853, "b": 7.596, "c": 7.24, "beta": 97.26}, "sites": [["La", "4e", 0.191, 0.0503, 0.2999], ["Cu", "4e", 0.4314, 0.6571, 0.452], ["Se", "4e", 0.0901, 0.7249, 0.4985], ["Se", "4e", 0.4088, 0.1144, 0.7229]], "relaxed_in": "r²SCAN", "starting_structure": "a measured one from the Crystallography Open Database"}, "ground_state": {"method": "r²SCAN", "program": "dft", "energy_above_hull_meV_per_atom": 0, "magnetic_order": "none"}, "notes_on_the_results": {"notes": ["The conductivity isn't settled, since at 600 K the calculated widths of its phonons are on average 14.9% of their frequencies, and we trust this perturbation theory only up to 8%. Without four-phonon scattering, whose calculated rates are unsure once they are so high, the mean width would be 8.1%. The fitted force constants give no imaginary phonon.", "The solution itself came to 0.68 W/(m K), as a mean over directions. That and the figures below may be far off, and count as no values. In our tests, crystals that were too anharmonic mostly came out at 0.4 to 0.9 times their measured conductivities, but CuI at 4 times. The force constants were fitted to the forces in 86 randomly displaced supercells, with Born charges found by perturbation theory with r²SCAN.", "By direction, the solution came to 0.65 W/(m K) along a, 0.75 along b and 0.64 along c, and its principal values are 0.62, 0.66 and 0.75. The lowest lies 40° from the normal to a and b.", "The heat capacity is 1.76 MJ/(m³ K). In displacements as large as classical thermal motion's, the cubic forces are 30% of the harmonic ones. The strongest bonds set that figure, which says little of a loosely held atom. Over all the modes, most of which carry little heat, the phonons' widths are on average 14.9% of their frequencies, and would be 8.1% without four-phonon scattering. Four-phonon collisions make 27% of the scattering of those that carry the heat.", "Half of the heat is carried by phonons below 33 cm⁻¹, and nine tenths below 95, in a spectrum that reaches 212. Half is carried by free paths of over 11 nm, in modes that hold 0.46% of the heat capacity. Half is carried by phonons that are faster than 2.1 km/s, and half by those that live longer than 4.9 ps. These medians follow whichever modes still carry the heat, so more scattering can raise them.", "By frequency, in steps of 20 cm⁻¹ from zero, the shares of the heat are 21, 46, 19, 2, 2, 4 and 2%, with 3% above 140. By branch, counted from the lowest at each wavevector, the first 6 carry 32, 27, 26, 2, 0 and 0%, and the other 42 together 13%.", "These are the 8 modes with the largest shares of the heat on this mesh of 441 wavevectors, each with its number of equivalent wavevectors, its frequency, speed and lifetime, and their joint share: branch 3 at q = (1/9, 0, 0), ×2, 20 cm⁻¹, 3.6 km/s, 24 ps, 5.5%; branch 3 at q = (0, 1/7, 0), ×2, 28 cm⁻¹, 4.3 km/s, 8.3 ps, 3.3%; branch 3 at q = (1/9, 1/7, 0), ×4, 35 cm⁻¹, 3.9 km/s, 5.4 ps, 2.9%; branch 1 at q = (0, 0, 1/7), ×2, 14 cm⁻¹, 2.1 km/s, 26 ps, 2.7%; branch 3 at q = (1/9, 0, −1/7), ×2, 31 cm⁻¹, 3.7 km/s, 8.9 ps, 2.5%; branch 2 at q = (0, 1/7, 1/7), ×4, 21 cm⁻¹, 2.2 km/s, 12 ps, 2.3%; branch 1 at q = (1/9, 0, 0), ×2, 11 cm⁻¹, 2.1 km/s, 30 ps, 2.3%; branch 3 at q = (0, 0, 1/7), ×2, 26 cm⁻¹, 3.9 km/s, 5.8 ps, 2.0%. The modes nearest Γ also stand for the longer waves that the mesh misses, so their shares, and those of the lowest frequencies, depend on the mesh. The four-phonon rates are sampled at random, so the lifetime and share of a mode that is scattered mostly that way can be far off.", "It would be 29% higher without four-phonon scattering, the same with one isotope of each element, and the same by relaxation times, which treat every collision as resisting the flow. Tunnelling between modes gives 35% of it, or 0.24 W/(m K), which is left out of the shares of the heat above. Our own correction for the longest sound waves, which phono3py's mesh samples poorly, gives 11% of the conductivity. In grains of 100 nm, whose walls scatter every phonon, it is 0.61 W/(m K), or 90% as much. Of the heat in those grains, tunnelling aside, half is carried below 35 cm⁻¹ and nine tenths below 109, and the lowest three branches carry 82%. With the bulk crystal's tunnelling, the conductivity within such a grain is 0.56 W/(m K) along a, 0.69 along b and 0.58 along c. Tunnelling isn't calculated again for the mean values without four-phonon scattering, with one isotope of each element and in grains, but is held at 0.24 W/(m K).", "By the fitted force constants, the lowest optical mode at Γ is 57 cm⁻¹, with 79% of its kinetic energy on Cu and 15% on Se (11% on Se2); and the lowest mode of the waves that double the cell, at q = (1/2, 0, 0), is 44 cm⁻¹, moving the atoms mostly along c, with 59% of its kinetic energy on La and 32% on Se (30% on Se1).", "At 600 K its phonons are strongly damped. Heat then also shifts their frequencies, which is left out, and can change the value by a third or more.", "A separate calculation of its harmonic spectrum, by frozen waves, found no imaginary mode at its own wavevectors."]}, "run_times": {"this_property": ["Drawing of randomly displaced supercells: 2 s on 4 vCPUs (AMD EPYC).", "r²SCAN single point, 90 runs: from 16 s (48 atoms, 6 k-points) to 98 s (80 atoms, 12 k-points) on 16 vCPUs, summing to 52 min.", "r²SCAN DFPT permittivity and Born charges with their ground state (16 atoms, 60 k-points, further k-points of its own for the field's response): 2.5 min on 16 vCPUs (AMD EPYC).", "phono3py and FourPhonon, phonon Boltzmann transport with three-phonon scattering and randomly sampled four-phonon processes, after a fit of force constants to given forces (16 atoms, 441 three-phonon q-points): 3.0 min on 16 vCPUs (AMD EPYC).", "Together these used 15 vCPU-hours."]}}